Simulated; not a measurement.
{"formula": "CsSmP4O12", "space_group": "P2_1/c", "property": "band gap", "method": {"name": "HSE06, without phonons or spin–orbit coupling", "program": "our DFT code"}, "notes": ["HSE06's band edges were sought on its k-mesh, at points where the ground state's bands lie at or near their edges, and where its own levels pointed to a narrower gap. So a place that symmetry doesn't fix is usually taken from those bands, and is only rough.", "Real 4f levels can lie within the gap, and absorb light below it.", "Coordinates of k are in the reciprocal axes of the conventional cell.", "The remaining notes are on the crystal's structure and ground state.", "Sm is calculated as trivalent, with its 4f electrons held in the core, so their moment and levels are left out. Its PAW file is pslibrary's, regenerated with an added f projector that was set by agreement with VASP.", "Sm's empty 4f level may really lie below the conduction band, and narrow the gap."], "values": {"band_gap_eV": 7.59, "gap_type": "indirect, but nearly direct", "valence_top_at": "near k = (0.16, 0.01, 0.3)", "conduction_bottom_at": "Γ", "least_direct_gap_eV": 7.6, "least_direct_gap_at": "Γ"}, "structure": {"cell": {"a": 10.403, "b": 8.998, "c": 12.971, "beta": 123.85}, "sites": [["Cs", "4e", 0.2232, 0.0639, 0.0407], ["Sm", "4e", 0.3168, 0.7266, 0.8187], ["P", "4e", 0.0313, 0.0283, 0.2858], ["P", "4e", 0.1993, 0.6058, 0.0263], ["P", "4e", 0.3265, 0.1743, 0.3665], ["P", "4e", 0.3867, 0.0933, 0.7419], ["O", "4e", 0.0431, 0.5423, 0.905], ["O", "4e", 0.0768, 0.5824, 0.7258], ["O", "4e", 0.1244, 0.5966, 0.2939], ["O", "4e", 0.1598, 0.1579, 0.3469], ["O", "4e", 0.1616, 0.7081, 0.0961], ["O", "4e", 0.2669, 0.0491, 0.5997], ["O", "4e", 0.2788, 0.2068, 0.7575], ["O", "4e", 0.2991, 0.6627, 0.9863], ["O", "4e", 0.3712, 0.0337, 0.3342], ["O", "4e", 0.4232, 0.5381, 0.3234], ["O", "4e", 0.4296, 0.2453, 0.4898], ["O", "4e", 0.4832, 0.6784, 0.7462]], "relaxed_in": "r²SCAN", "starting_structure": "a calculated one from the Materials Project"}, "ground_state": {"method": "r²SCAN", "program": "our DFT code", "energy_above_hull_meV_per_atom": 0, "band_gap_eV": 6.45, "magnetic_order_without_4f_moments": "none"}, "notes_on_the_results": {"notes": ["At their nearest, the two edges' k-points lie 0.26 Å⁻¹ apart."], "on_the_method": {"known_error": "In our tests on 19 crystals other than halides to which it gave over 6 eV, HSE06 missed the measured gap, mostly an edge of absorption, by 0.65 eV on average, and was usually too narrow."}}, "run_times": {"this_property": ["Our DFT code, HSE06 single point with band energies (72 atoms, 6 k-points, bands at 7 k-points): 9.8 min on 32 vCPUs (AMD EPYC)."]}}